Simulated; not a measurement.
{"formula": "La4ZnGa3", "space_group": "I4/mmm", "property": "surface energy and work function", "of": {"face": "(1 0 1)", "termination": "half a plane of Zn, with La at 0.63 Å beneath it as cut"}, "method": {"name": "r²SCAN on a slab", "program": "dft"}, "notes": ["The cut leaves half of one plane on each side, and a face that ends in a whole plane can have very different values.", "The cut breaks 14.0 La–Ga (3.25 to 3.29 Å), 11.7 La–La (3.76 to 3.81 Å) and 9.3 La–Zn (3.27 Å) bonds per nm², for the two new faces together.", "The slab is bare and stoichiometric. A learned potential (PET-OMat) chose its cut and starting positions, from which r²SCAN relaxed it."], "caution": "Some of these results are doubtful; see the notes after them.", "values": {"surface_energy_J_per_m2": null, "work_function_eV": null}, "structure": {"cell": {"a": 5.313, "c": 15.214}, "sites": [["La", "8g", 0, 0.5, 0.1251], ["Zn", "2a", 0, 0, 0], ["Ga", "2b", 0, 0, 0.5], ["Ga", "4e", 0, 0, 0.2478]], "relaxed_in": "r²SCAN", "starting_structure": "a calculated one from the Alexandria database", "slab": {"atoms": 48, "thickness_A": 15.0, "surface_cell": {"a": 8.48, "b": 10.63, "gamma": 71.8}}}, "ground_state": {"method": "r²SCAN", "program": "dft", "energy_above_hull_meV_per_atom": 50, "magnetic_order": "none"}, "notes_on_the_results": {"notes": ["More than 3.5 Å below the face, neighbouring atoms move 0.5 Å against each other as the slab relaxes, so it may no longer be a piece of this crystal. So its figures are unreliable, and none is given as a value."], "on_the_method": {"known_error": "None applies, since it gives no value."}}, "run_times": {"this_property": ["The learned potential PET-OMat, first guess at the structure, which DFT may not use (8 atoms): 11 s on 4 vCPUs (AMD EPYC).", "The learned potential PET-OMat, screening and relaxations of candidate slabs, 4 runs (at most 112 atoms): from 32 s (1 face) to 5.5 min (14 faces) on 16 vCPUs (AMD EPYC), summing to 7.5 min.", "r²SCAN relaxation in a fixed cell, 5 runs (cell with vacuum): from 25 s (16 atoms, 49 k-points, 4 steps) to 6.0 min (48 atoms, 20 k-points, 11 steps) on 16 vCPUs (Intel Xeon), summing to 13 min.", "r²SCAN single point, 9 runs: from 42 s (16 atoms, 121 k-points, cell with vacuum) to 7.0 min (48 atoms, 42 k-points, cell with vacuum) on 16 vCPUs (Intel Xeon), summing to 21 min.", "r²SCAN single point (8 atoms, 1,089 k-points): 90 s on 4 vCPUs (Intel Xeon).", "Together these used 11 vCPU-hours.", "These runs were for 5 cuts of its faces together."]}}